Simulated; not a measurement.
{"formula": "CsTl2CuBr5", "space_group": "I4/mcm", "property": "relaxed structure and formation energy", "method": {"name": "r²SCAN+rVV10", "program": "our DFT code"}, "notes": ["A learned potential took the relaxation's first steps, and DFT finished it. No distortion of lower symmetry was looked for, except any that an order of spins or orbitals brings, so the crystal may be unstable against one.", "The values with spin–orbit coupling rest on a further run, with no atom moved and the spins started along c. All the others leave it out. In our tests on six compounds, our DFT code and VASP differed by 0.01 eV per atom on average in the coupling's effect on the formation energy.", "The hull is built from a list of measured and predicted phases of these elements, in the same method. Most of those were relaxed by a learned potential and then loosely by DFT, which in a few left the potential's cell as it was.", "In our tests the cohesive energies of 22 transition metals missed by 0.4 eV per atom on average, and a compound carries its elements' errors in proportion.", "Without spin–orbit coupling, which lowers free atoms of Tl, Pb, Bi and Po, the cohesive energy is too high.", "The states at the Fermi level are averaged over about 0.1 eV.", "A label such as Br1 counts that element's sites, in the structure's order.", "The formation energy is relative to bcc Cs, hcp Tl, fcc Cu and solid Br₂.", "Our list of phases has no other structure of this formula, so none was compared.", "r²SCAN binds monovalent Cu in halides too weakly against divalent Cu and the metal, by 0.3 to 0.5 eV for each Cu atom in our tests against measurement. So it makes the real CuCl, CuBr and CuI unstable, and halides with less Cu too stable.", "Without a U, r²SCAN+rVV10 can turn an insulating oxide or halide with moments into a metal.", "r²SCAN+rVV10 can give a metal moments that are too large, or that the real one lacks, and can choose the wrong order."], "caution": "Some of these results are doubtful; see the notes after them.", "values": {"formation_energy_eV_per_atom": -1.024, "energy_above_hull_meV_per_atom": 21, "cohesive_energy_eV_per_atom": 2.92, "band_gap_eV": 0.0, "states_at_fermi_level_per_eV_per_atom": 0.46, "unenhanced_sommerfeld_coefficient_mJ_per_K2_per_mol_of_atoms": 1.09, "density_g_per_cm3": 5.86, "volume_Å3_per_atom": 31.62, "magnetic_order": "antiferromagnetic", "kind_of_order_is_decided_in_this_method": false, "net_moment_μB_per_formula_unit": 0.0, "formation_energy_with_spin_orbit_eV_per_atom": -0.986, "band_gap_with_spin_orbit_eV": 0.0, "states_at_fermi_level_with_spin_orbit_per_eV_per_atom": 0.41, "dimensions_of_bonding": 3, "is_polar": false, "nearest_neighbours_Å": {"Cu–Br": 2.39, "Tl–Br": 3.2, "Cs–Br": 3.7}, "neighbours": {"Cs": "10 Br (8 at 3.70 and 2 at 3.71 Å)", "Tl": "8 Br (2 at 3.20, 2 at 3.28 and 4 at 3.46 Å)", "Cu": "4 Br at 2.39 Å [CuBr₄ tetrahedron, angles 98 to 115°]", "Br1": "4 Tl at 3.28 Å and 2 Cs at 3.71 Å", "Br2": "1 Cu at 2.39 Å, 3 Tl (1 at 3.20 and 2 at 3.46 Å) and 2 Cs at 3.70 Å"}, "lowest_mixture_of_other_formulas": [{"formula": "CsCuBr3", "space_group": "I4/mmm", "share_of_atoms": 0.556, "formation_energy_eV_per_atom": -1.117, "structure_is_by_analogy": true}, {"formula": "TlBr", "space_group": "Pm-3m", "share_of_atoms": 0.444, "formation_energy_eV_per_atom": -0.954, "structure_is_from": "the Materials Project"}], "energy_above_that_mixture_meV_per_atom": 21}, "structure": {"cell": {"a": 8.754, "c": 14.857}, "sites": [["Cs", "4a", 0, 0, 0.25], ["Tl", "8h", 0.1628, 0.6628, 0], ["Cu", "4b", 0, 0.5, 0.25], ["Br", "4c", 0, 0, 0], ["Br", "16l", 0.1462, 0.6462, 0.3551]], "relaxed_in": "r²SCAN+rVV10", "before_relaxation": {"source": "a calculated one from the Alexandria database", "space_group": "I4/mcm", "cell": {"a": 9.085, "c": 15.244}, "sites": [["Cs", "4a", 0, 0, 0.25], ["Tl", "8h", 0.169, 0.669, 0], ["Cu", "4b", 0, 0.5, 0.25], ["Br", "4c", 0, 0, 0], ["Br", "16l", 0.141, 0.641, 0.355]]}}, "notes_on_the_results": {"notes": ["Through its 8 Br, Tl shares faces with 5 Tl, edges with 2 Cu, and corners with 2 Tl and 2 Cu. Through its 4 Br, Cu shares edges with 4 Tl, and corners with 4 Tl. That count leaves out Cs.", "The magnetic order is undecided, since the lowest states are too close to rank with confidence."], "on_the_method": {"known_error": "On compounds with a large volume per atom in our tests, it missed measured formation enthalpies by 0.06 eV per atom and volumes by 1.7% on average. Its competing phases and elements may have used any of our builds. Put on one zero, their energies agreed within 0.13 meV per atom in nine of ten, but about one magnetic run in fifty ended in another state."}}, "run_times": {"relaxation_and_ground_state": ["The learned potential PET-MAD, first guess at the structure, which DFT may not use (18 atoms): 13 s on 4 vCPUs (Intel Xeon).", "Our DFT code, r²SCAN+rVV10 single point, 5 runs (18 atoms): from 20 s (32 k-points, light settings) to 44 s (32 k-points, spin-polarised, light settings) on 4 vCPUs (Intel Xeon), summing to 2.6 min.", "Our DFT code, r²SCAN+rVV10 single point, 10 runs (spin-polarised, light settings): from 11 s (36 atoms, 16 k-points) to 59 s (72 atoms, 16 k-points) on 16 vCPUs (Intel Xeon), summing to 3.6 min.", "Our DFT code, r²SCAN+rVV10 relaxation, 8 runs (spin-polarised): from 24 s (18 atoms, 75 k-points, 6 steps) to 3.2 min (72 atoms, 18 k-points, 8 steps) on 16 vCPUs (Intel Xeon), summing to 12 min.", "Our DFT code, r²SCAN+rVV10 single point with band energies (36 atoms, 128 k-points, bands at 53 k-points, spin-polarised): 2.4 min on 16 vCPUs (Intel Xeon).", "Our DFT code, r²SCAN+rVV10 single point with density of states (36 atoms, 3×3×3 k-mesh, 6×6×6 k-mesh for the density of states, spin-polarised): 1.7 min on 16 vCPUs (Intel Xeon).", "Our DFT code, r²SCAN+rVV10+SOC single point with density of states (36 atoms, 3×3×3 k-mesh, 6×6×6 k-mesh for the density of states): 5.2 min on 16 vCPUs (Intel Xeon).", "Together these used 6.9 vCPU-hours."]}}